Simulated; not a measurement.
{"material": "Hf₅Si₃ on InP(001)", "family": "metallic compounds on III–V and II–VI semiconductors", "design": {"semiconductor": "InP", "face": "(001)", "contact": "Hf5Si3"}, "name": "Hf₅Si₃ on InP(001)", "semiconductor": "InP", "semiconductor_face": "(001)", "contact": "Hf5Si3", "contact_structure": "Mn₅Si₃ type", "contact_space_group": "P6_3/mcm", "spin": "none, so any magnetic order is left out", "terminating_element": null, "segregated_element": null, "method": "Periodic cells of alternating semiconductor and contact, each with two interfaces and its own orientation of the contact, which takes the strain. The learned potential PET-MAD chose each cell's endings and arrangement. Our DFT code then relaxed all but the semiconductor's middle in r²SCAN (PAW, 480 eV). A barrier joins r²SCAN's Fermi level to the bulk's HSE06 band edges through the electrostatic potential in that middle, with spin–orbit coupling in the valence edge. It and the interface energy are means of the cell's two interfaces. The interface energy is against the bulk semiconductor and the strained contact, whose strain energy is the learned potential's, at the chemical potentials given, which are in the middle of any range that is left free, and against the pure element for any added atoms. That with no reservoir has each cell at the potentials that favour it least, of those that the two crystals allow. A relaxation has settled once its forces are under 0.12 eV/Å and the next step promises under 0.03 eV, or once they are under 0.35 eV/Å and two steps have gained under 0.03 eV.", "check_against_measurements": {"summary": "This method failed its comparison with measurements on such contacts. Against 47 published barriers of cleanly laid contacts on III–V crystals, nearly all pure metals and two on an antimony-covered face, it was 0.30 eV off (root mean square), and 0.19 eV too low on average. The difference between two contacts on one crystal was 0.22 eV off, which is worse than the 0.17 eV of predicting none, though the difference between two semiconductors under one metal did beat that. These compounds, the ordered alloys and interface energies are unchecked. So these values are this method's, and aren't known to be a real contact's.", "properties": {}}, "notes": ["every interface is clean and at 0 K; the search lets the outer 3 to 4 Å of each crystal mix, which for a reactive metal can take up most or all of the contact, as that may be only 11 Å thick", "the search is short and can miss the lowest arrangement, and the barriers have no image lowering or band bending", "the k-mesh is shifted to leave out the zone's centre, so states at a band's very edge aren't sampled; a negative barrier means that the Fermi level lies in the band, and its size is rough", "VASP supplied the band edges' small steps from the k-mesh to the true extrema, and the spin–orbit shift"], "caution": "Some of these results are doubtful; see the notes after them.", "electron_barrier_eV": 0.29, "hole_barrier_eV": 1.05, "hse06_band_gap_eV": 1.34, "interface_energy_J_per_m2": -0.2, "interface_energy_with_no_reservoir_J_per_m2": 0.51, "values_are": "means over the cells", "cells_without_a_result": 0, "barrier_standard_error_eV": 0.13, "barrier_standard_error_is": "from the difference between a cell's two interfaces", "chemical_potentials_against_the_elements_eV": {"In": -0.38, "P": -0.38, "Hf": -0.63, "Si": -1.05}, "cells": [{"contact_face": "(11-21)", "contact_strains_percent": [-2.2, -3.0], "area_angstrom2": 87.1, "formula": "Hf39In41P47Si18", "electron_barrier_eV": 0.4, "hole_barrier_eV": 0.93, "interface_energy_J_per_m2": -0.26, "rough_electron_barriers_at_the_semiconductors_upper_and_lower_faces_from_the_field_in_its_middle_eV": [0.61, 0.19], "k_mesh": [4, 4, 1], "largest_force_eV_per_angstrom": 0.112, "relaxation_settled": true, "thickest_mixed_layer_angstrom": 1.6, "contact_atoms": 57, "contact_atoms_over_3.6_angstrom_from_the_semiconductors": 22, "structure_from_the_learned_potential": {"lattice_angstrom": [[4.174, 8.349, 0.0], [-8.349, 4.174, 0.0], [4.636, 2.121, 36.927]], "species": ["Hf", "Si", "Si", "Si", "Hf", "Hf", "Si", "Si", "Si", "Hf", "Hf", "Hf", "Hf", "Hf", "Hf", "Hf", "P", "Hf", "P", "P", "P", "P", "Hf", "P", "In", "In", "In", "In", "In", "P", "P", "P", "P", "P", "In", "In", "In", "In", "In", "P", "P", "P", "P", "P", "In", "In", "In", "In", "In", "P", "P", "P", "P", "P", "In", "In", "In", "In", "In", "P", "P", "P", "P", "P", "In", "In", "In", "In", "In", "P", "P", "P", "P", "P", "In", "In", "In", "In", "In", "P", "P", "P", "P", "P", "In", "In", "In", "In", "In", "P", "P", "P", "P", "P", "In", "In", "In", "In", "In", "In", "P", "P", "P", "P", "P", "Hf", "P", "Hf", "Hf", "Hf", "Hf", "Hf", "Hf", "Hf", "Si", "Si", "Si", "Hf", "Hf", "Si", "Si", "Si", "Hf", "Hf", "Hf", "Hf", "Hf", "Hf", "Hf", "Hf", "Si", "Si", "Si", "Hf", "Hf", "Si", "Si", "Si", "Hf", "Hf", "Hf", "Hf", "Hf", "Hf", "Hf"], "cartesian_positions_angstrom": [[1.287, 8.746, -15.906], [-1.29, 8.112, -15.556], [-0.473, 1.472, -15.535], [2.164, 6.089, -15.16], [0.613, 3.884, -15.131], [-3.572, 9.433, -15.106], [-5.134, 7.254, -14.98], [-6.634, 3.614, -14.689], [-1.775, 5.258, -14.686], [-4.259, 4.611, -14.174], [-0.864, 9.884, -13.62], [-7.024, 5.979, -13.436], [3.472, 7.664, -13.41], [-1.746, 2.642, -13.353], [-2.805, 7.355, -13.282], [0.163, 6.579, -13.258], [1.295, 8.783, -13.221], [-5.659, 8.766, -12.76], [0.234, 4.04, -12.508], [-3.318, 9.877, -12.454], [-4.804, 6.258, -12.096], [-3.8, 3.261, -11.96], [-6.237, 3.72, -11.581], [-0.176, 1.029, -11.513], [-1.226, 9.055, -10.853], [-1.743, 5.975, -10.724], [1.622, 6.558, -10.608], [-2.109, 2.104, -10.143], [-6.396, 6.323, -9.985], [2.062, 4.416, -8.964], [-6.252, 3.985, -8.945], [-2.026, 4.24, -8.86], [1.952, 8.31, -8.782], [-2.068, 7.942, -8.785], [-0.089, 8.337, -7.26], [-4.18, 4.209, -7.432], [-4.184, 8.392, -7.454], [-0.011, -0.031, -7.443], [0.03, 4.204, -7.35], [-4.176, 2.135, -5.915], [-4.191, 6.292, -5.949], [-4.174, 10.436, -5.929], [0.01, 2.065, -5.95], [0.01, 6.241, -5.846], [2.087, 6.262, -4.428], [-2.087, 2.087, -4.428], [-2.087, 6.262, -4.428], [-2.087, 10.436, -4.428], [-6.262, 6.262, -4.428], [2.087, 8.349, -2.952], [-2.087, 4.174, -2.952], [-2.087, 8.349, -2.952], [-6.262, 4.174, -2.952], [2.087, 4.174, -2.952], [-4.174, 8.349, -1.476], [0.0, 0.0, -1.476], [0.0, 4.174, -1.476], [0.0, 8.349, -1.476], [-4.174, 4.174, -1.476], [-4.174, 10.436, 0.0], [0.0, 2.087, 0.0], [0.0, 6.262, 0.0], [-4.174, 2.087, 0.0], [-4.174, 6.262, 0.0], [-2.087, 6.262, 1.476], [-2.087, 10.436, 1.476], [-6.262, 6.262, 1.476], [2.087, 6.262, 1.476], [-2.087, 2.087, 1.476], [-2.087, 8.349, 2.952], [-6.262, 4.174, 2.952], [2.087, 4.174, 2.952], [2.087, 8.349, 2.952], [-2.087, 4.174, 2.952], [0.0, 4.174, 4.428], [0.0, 8.349, 4.428], [-4.174, 4.174, 4.428], [-4.174, 8.349, 4.428], [0.0, 0.0, 4.428], [0.024, 6.24, 5.916], [-4.175, 2.088, 5.919], [-4.16, 6.268, 5.888], [-4.153, 10.423, 5.909], [-0.05, 2.109, 5.903], [-6.283, 6.369, 7.305], [2.13, 6.202, 7.397], [-2.119, 2.171, 7.443], [-2.077, 6.202, 7.379], [-2.077, 10.391, 7.413], [-6.222, 4.264, 8.693], [2.046, 8.346, 8.764], [-2.129, 8.268, 8.878], [-6.264, 8.326, 8.982], [-2.06, 4.206, 9.027], [0.017, 0.094, 10.098], [0.009, 7.732, 10.188], [-4.266, 4.786, 10.273], [-4.191, 7.696, 10.455], [0.051, 4.482, 10.594], [-3.368, 10.278, 11.589], [-0.758, 1.963, 11.715], [-5.561, 3.669, 12.316], [-0.505, 9.081, 12.53], [2.745, 7.186, 12.789], [-2.008, 5.607, 12.81], [0.313, 6.596, 12.956], [-6.52, 6.657, 13.429], [1.768, 9.533, 13.487], [-2.534, 8.052, 13.566], [-7.709, 4.479, 13.57], [-0.377, 3.612, 13.672], [-4.373, 5.461, 13.693], [-5.501, 8.855, 13.708], [-1.01, 10.786, 14.507], [-2.792, 3.432, 14.983], [-3.516, 10.19, 14.969], [-0.141, 8.16, 15.207], [2.438, 7.399, 15.395], [-1.722, 5.999, 15.42], [0.869, 5.183, 15.462], [-0.66, 1.464, 15.737], [-4.039, 7.268, 15.779], [-6.586, 6.654, 16.156], [-5.208, 9.434, 16.962], [-4.157, 4.556, 16.971], [-2.048, 8.776, 16.972], [-3.087, 11.892, 16.946], [-0.998, 3.88, 16.982], [1.032, 9.787, 16.987], [0.365, 6.68, 17.746], [-2.165, 6.064, 18.152], [2.766, 7.692, 18.144], [1.264, 4.0, 18.493], [-4.488, 7.381, 18.595], [-0.34, 1.79, 18.572], [-6.087, 5.181, 18.689], [-3.415, 9.832, 19.048], [-2.67, 3.108, 19.057], [-1.023, 10.865, 19.465], [-3.832, 5.314, 20.238], [1.387, 8.751, 20.193], [-0.674, 4.627, 20.21], [-1.686, 7.734, 20.21], [-3.797, 12.278, 20.22], [2.426, 5.651, 20.247]]}, "structure_relaxed_in_r2scan": {"lattice_angstrom": [[4.174, 8.349, 0.0], [-8.349, 4.174, 0.0], [4.658, 2.152, 36.924]], "species": ["Hf", "Si", "Si", "Si", "Hf", "Hf", "Si", "Si", "Si", "Hf", "Hf", "Hf", "Hf", "Hf", "Hf", "Hf", "P", "Hf", "P", "P", "P", "P", "Hf", "P", "In", "In", "In", "In", "In", "P", "P", "P", "P", "P", "In", "In", "In", "In", "In", "P", "P", "P", "P", "P", "In", "In", "In", "In", "In", "P", "P", "P", "P", "P", "In", "In", "In", "In", "In", "P", "P", "P", "P", "P", "In", "In", "In", "In", "In", "P", "P", "P", "P", "P", "In", "In", "In", "In", "In", "P", "P", "P", "P", "P", "In", "In", "In", "In", "In", "P", "P", "P", "P", "P", "In", "In", "In", "In", "In", "In", "P", "P", "P", "P", "P", "Hf", "P", "Hf", "Hf", "Hf", "Hf", "Hf", "Hf", "Hf", "Si", "Si", "Si", "Hf", "Hf", "Si", "Si", "Si", "Hf", "Hf", "Hf", "Hf", "Hf", "Hf", "Hf", "Hf", "Si", "Si", "Si", "Hf", "Hf", "Si", "Si", "Si", "Hf", "Hf", "Hf", "Hf", "Hf", "Hf", "Hf"], "cartesian_positions_angstrom": [[1.269, 8.743, -15.899], [-1.291, 8.078, -15.522], [-0.484, 1.425, -15.499], [2.156, 6.043, -15.15], [0.576, 3.855, -15.102], [-3.573, 9.428, -15.084], [-5.158, 7.263, -15.004], [-6.668, 3.612, -14.686], [-1.789, 5.243, -14.682], [-4.294, 4.607, -14.163], [-0.891, 9.912, -13.628], [-7.034, 5.962, -13.364], [3.466, 7.64, -13.394], [-1.77, 2.63, -13.345], [-2.841, 7.312, -13.271], [0.136, 6.567, -13.215], [1.275, 8.768, -13.232], [-5.651, 8.716, -12.707], [0.229, 4.02, -12.482], [-3.338, 9.861, -12.464], [-4.807, 6.239, -12.074], [-3.82, 3.24, -11.959], [-6.299, 3.665, -11.582], [-0.163, 0.962, -11.463], [-1.169, 8.948, -10.904], [-1.714, 5.999, -10.69], [1.561, 6.631, -10.609], [-2.061, 2.155, -10.172], [-6.391, 6.319, -9.982], [2.067, 4.435, -9.014], [-6.246, 3.995, -8.935], [-2.025, 4.259, -8.841], [1.968, 8.364, -8.787], [-2.054, 7.978, -8.786], [-0.067, 8.347, -7.275], [-4.182, 4.218, -7.415], [-4.194, 8.407, -7.478], [-0.006, -0.012, -7.441], [0.05, 4.221, -7.367], [-4.176, 2.137, -5.901], [-4.191, 6.313, -5.944], [-4.176, 10.446, -5.929], [0.016, 2.087, -5.944], [0.012, 6.251, -5.848], [2.087, 6.262, -4.428], [-2.087, 2.087, -4.428], [-2.087, 6.262, -4.428], [-2.087, 10.436, -4.428], [-6.262, 6.262, -4.428], [2.087, 8.349, -2.952], [-2.087, 4.174, -2.952], [-2.087, 8.349, -2.952], [-6.262, 4.174, -2.952], [2.087, 4.174, -2.952], [-4.174, 8.349, -1.476], [0.0, 0.0, -1.476], [0.0, 4.174, -1.476], [0.0, 8.349, -1.476], [-4.174, 4.174, -1.476], [-4.174, 10.436, 0.0], [0.0, 2.087, 0.0], [0.0, 6.262, 0.0], [-4.174, 2.087, 0.0], [-4.174, 6.262, 0.0], [-2.087, 6.262, 1.476], [-2.087, 10.436, 1.476], [-6.262, 6.262, 1.476], [2.087, 6.262, 1.476], [-2.087, 2.087, 1.476], [-2.087, 8.349, 2.952], [-6.262, 4.174, 2.952], [2.087, 4.174, 2.952], [2.087, 8.349, 2.952], [-2.087, 4.174, 2.952], [0.0, 4.174, 4.428], [0.0, 8.349, 4.428], [-4.174, 4.174, 4.428], [-4.174, 8.349, 4.428], [0.0, 0.0, 4.428], [0.013, 6.242, 5.908], [-4.179, 2.091, 5.91], [-4.169, 6.268, 5.889], [-4.153, 10.423, 5.897], [-0.054, 2.108, 5.897], [-6.295, 6.376, 7.318], [2.126, 6.198, 7.379], [-2.124, 2.179, 7.436], [-2.086, 6.204, 7.388], [-2.079, 10.384, 7.409], [-6.224, 4.256, 8.692], [2.029, 8.343, 8.745], [-2.145, 8.276, 8.891], [-6.256, 8.342, 8.983], [-2.055, 4.201, 9.037], [0.001, 0.049, 10.067], [0.001, 7.696, 10.156], [-4.265, 4.782, 10.266], [-4.21, 7.638, 10.47], [0.079, 4.512, 10.612], [-3.347, 10.254, 11.521], [-0.762, 1.915, 11.719], [-5.577, 3.716, 12.328], [-0.504, 9.09, 12.427], [2.746, 7.168, 12.794], [-2.012, 5.635, 12.78], [0.306, 6.618, 12.962], [-6.529, 6.658, 13.479], [1.738, 9.494, 13.453], [-2.503, 8.076, 13.57], [-7.704, 4.456, 13.573], [-0.408, 3.596, 13.63], [-4.35, 5.491, 13.708], [-5.482, 8.846, 13.702], [-0.977, 10.771, 14.493], [-2.765, 3.43, 14.982], [-3.514, 10.194, 14.986], [-0.139, 8.15, 15.245], [2.463, 7.397, 15.394], [-1.725, 5.981, 15.405], [0.874, 5.179, 15.458], [-0.666, 1.48, 15.734], [-4.037, 7.295, 15.763], [-6.575, 6.634, 16.155], [-5.212, 9.425, 16.971], [-4.148, 4.556, 16.96], [-2.043, 8.773, 17.006], [-3.076, 11.891, 16.943], [-0.972, 3.877, 16.962], [1.042, 9.788, 16.995], [0.375, 6.676, 17.758], [-2.154, 6.062, 18.161], [2.775, 7.681, 18.163], [1.274, 3.982, 18.525], [-4.469, 7.392, 18.614], [-0.343, 1.785, 18.567], [-6.083, 5.203, 18.671], [-3.422, 9.855, 19.05], [-2.661, 3.126, 19.05], [-1.021, 10.866, 19.456], [-3.84, 5.317, 20.247], [1.396, 8.768, 20.186], [-0.67, 4.625, 20.232], [-1.676, 7.728, 20.227], [-3.785, 12.294, 20.241], [2.426, 5.664, 20.259]]}}, {"contact_face": "(10-11)", "contact_strains_percent": [6.2, -4.5], "area_angstrom2": 69.7, "formula": "Hf30In32P37Si14", "electron_barrier_eV": 0.18, "hole_barrier_eV": 1.16, "interface_energy_J_per_m2": -0.14, "rough_electron_barriers_at_the_semiconductors_upper_and_lower_faces_from_the_field_in_its_middle_eV": [0.03, 0.33], "k_mesh": [4, 4, 1], "largest_force_eV_per_angstrom": 0.07, "relaxation_settled": true, "thickest_mixed_layer_angstrom": 2.2, "contact_atoms": 44, "contact_atoms_over_3.6_angstrom_from_the_semiconductors": 19, "structure_from_the_learned_potential": {"lattice_angstrom": [[-8.349, 0.0, 0.0], [-4.174, -8.349, 0.0], [-3.299, -1.957, 36.463]], "species": ["Hf", "Hf", "Si", "Hf", "P", "Hf", "Si", "Hf", "Hf", "Hf", "P", "P", "P", "Hf", "P", "In", "In", "In", "In", "P", "P", "P", "P", "In", "In", "In", "In", "P", "P", "P", "P", "In", "In", "In", "In", "P", "P", "P", "P", "In", "In", "In", "In", "P", "P", "P", "P", "In", "In", "In", "In", "P", "P", "P", "P", "In", "In", "In", "In", "P", "P", "P", "P", "In", "In", "In", "In", "P", "P", "P", "P", "In", "In", "In", "In", "P", "P", "Hf", "Hf", "P", "P", "Hf", "Hf", "Hf", "Si", "Hf", "Si", "Hf", "Si", "Hf", "Hf", "Hf", "Si", "Si", "Hf", "Hf", "Si", "Hf", "Hf", "Si", "Hf", "Hf", "Si", "Hf", "Si", "Hf", "Hf", "Si", "Hf", "Si", "Hf", "Hf", "Si"], "cartesian_positions_angstrom": [[-3.259, -5.294, -15.136], [-5.395, -1.121, -15.059], [-9.01, -4.529, -14.618], [-2.365, -2.413, -14.308], [-7.384, -8.145, -14.182], [-4.446, -8.291, -13.866], [-4.755, -3.48, -13.547], [-6.323, -5.858, -13.429], [-9.585, -6.92, -13.213], [-7.503, -2.913, -12.992], [-6.359, -0.746, -12.642], [-3.788, -6.106, -12.646], [-1.218, -1.695, -12.108], [-2.198, -4.153, -11.948], [-8.198, -5.178, -11.878], [-5.548, -2.287, -10.56], [-6.159, -6.31, -10.44], [-10.304, -6.648, -10.285], [-2.8, -1.799, -10.077], [-10.464, -4.225, -9.074], [-6.185, -4.204, -8.951], [-6.258, -0.29, -8.807], [-6.311, -8.202, -8.693], [0.022, -0.036, -7.333], [-4.252, 0.05, -7.248], [-8.335, -4.155, -7.545], [-4.158, -4.207, -7.421], [-4.159, -6.267, -5.909], [-8.366, -6.166, -5.91], [-8.359, -2.148, -5.929], [-4.16, -2.119, -5.909], [-6.262, -2.087, -4.428], [-2.087, -2.087, -4.428], [-6.262, -6.262, -4.428], [-10.436, -6.262, -4.428], [-10.436, -8.349, -2.952], [-6.262, -8.349, -2.952], [-6.262, -4.174, -2.952], [-2.087, -4.174, -2.952], [-4.174, -4.174, -1.476], [-8.349, -4.174, -1.476], [0.0, 0.0, -1.476], [-4.174, 0.0, -1.476], [-4.174, -2.087, 0.0], [-8.349, -2.087, 0.0], [-4.174, -6.262, 0.0], [-8.349, -6.262, 0.0], [-10.436, -6.262, 1.476], [-6.262, -6.262, 1.476], [-6.262, -2.087, 1.476], [-2.087, -2.087, 1.476], [-2.087, -4.174, 2.952], [-6.262, -4.174, 2.952], [-10.436, -8.349, 2.952], [-6.262, -8.349, 2.952], [-4.174, 0.0, 4.428], [0.0, 0.0, 4.428], [-4.174, -4.174, 4.428], [-8.349, -4.174, 4.428], [-8.316, -6.264, 5.886], [-4.247, -6.27, 5.938], [-4.137, -2.095, 5.914], [-8.373, -2.067, 5.945], [-2.101, -2.011, 7.466], [-6.239, -2.241, 7.337], [-10.439, -6.23, 7.267], [-6.321, -6.279, 7.474], [-5.87, -0.041, 8.628], [-2.132, -4.164, 8.785], [-6.46, -4.217, 8.973], [-6.305, -8.283, 9.184], [-8.004, -0.161, 9.825], [-4.237, -4.28, 10.222], [-8.602, -4.477, 10.552], [-8.681, -7.697, 10.75], [-3.344, -6.561, 11.679], [-8.844, -1.807, 11.888], [-3.127, -2.066, 12.014], [-5.698, -7.599, 12.012], [-5.567, -2.628, 12.611], [-6.916, -5.556, 12.692], [-6.7, -0.493, 12.952], [-4.481, -4.801, 13.161], [-9.548, -5.964, 13.149], [-8.011, -8.344, 13.659], [-7.729, -3.441, 13.812], [-2.235, -3.603, 14.084], [-1.373, -0.976, 14.299], [-3.954, -7.188, 14.586], [-4.521, -2.3, 15.075], [-6.553, -6.441, 15.132], [-9.717, -7.637, 15.624], [-7.216, -1.514, 15.641], [-8.79, -5.124, 15.967], [-3.314, -5.178, 16.121], [-1.346, -2.621, 16.491], [-3.038, -0.465, 16.543], [-4.561, -8.07, 17.207], [-6.562, -3.952, 17.114], [-3.881, -3.196, 17.78], [-5.556, -1.003, 17.842], [-7.797, -6.834, 18.197], [-10.682, -6.84, 18.203], [-9.73, -4.334, 18.578], [-8.048, -2.145, 18.674], [-2.355, -1.393, 19.336], [-4.564, -5.617, 19.229], [-7.209, -4.871, 19.861], [-5.528, -2.699, 19.968], [-4.557, -0.178, 20.353], [-7.471, -0.147, 20.3], [-9.703, -6.039, 20.753], [-3.054, -3.834, 20.807]]}, "structure_relaxed_in_r2scan": {"lattice_angstrom": [[-8.349, 0.0, 0.0], [-4.174, -8.349, 0.0], [-3.352, -1.96, 36.518]], "species": ["Hf", "Hf", "Si", "Hf", "P", "Hf", "Si", "Hf", "Hf", "Hf", "P", "P", "P", "Hf", "P", "In", "In", "In", "In", "P", "P", "P", "P", "In", "In", "In", "In", "P", "P", "P", "P", "In", "In", "In", "In", "P", "P", "P", "P", "In", "In", "In", "In", "P", "P", "P", "P", "In", "In", "In", "In", "P", "P", "P", "P", "In", "In", "In", "In", "P", "P", "P", "P", "In", "In", "In", "In", "P", "P", "P", "P", "In", "In", "In", "In", "P", "P", "Hf", "Hf", "P", "P", "Hf", "Hf", "Hf", "Si", "Hf", "Si", "Hf", "Si", "Hf", "Hf", "Hf", "Si", "Si", "Hf", "Hf", "Si", "Hf", "Hf", "Si", "Hf", "Hf", "Si", "Hf", "Si", "Hf", "Hf", "Si", "Hf", "Si", "Hf", "Hf", "Si"], "cartesian_positions_angstrom": [[-3.194, -5.286, -15.206], [-5.352, -1.132, -15.061], [-8.976, -4.539, -14.634], [-2.322, -2.421, -14.348], [-7.331, -8.14, -14.227], [-4.407, -8.313, -13.856], [-4.708, -3.483, -13.585], [-6.256, -5.845, -13.411], [-9.539, -6.92, -13.217], [-7.477, -2.939, -13.023], [-6.317, -0.765, -12.635], [-3.705, -6.109, -12.754], [-1.202, -1.697, -12.127], [-2.15, -4.165, -11.989], [-8.181, -5.202, -11.878], [-5.604, -2.191, -10.451], [-6.111, -6.302, -10.447], [-10.316, -6.638, -10.278], [-2.834, -1.831, -10.102], [-10.478, -4.247, -9.062], [-6.214, -4.203, -8.93], [-6.277, -0.245, -8.751], [-6.326, -8.211, -8.72], [-0.024, -0.03, -7.325], [-4.233, 0.058, -7.245], [-8.359, -4.144, -7.542], [-4.167, -4.207, -7.427], [-4.164, -6.26, -5.896], [-8.365, -6.158, -5.897], [-8.365, -2.139, -5.91], [-4.163, -2.12, -5.901], [-6.262, -2.087, -4.428], [-2.087, -2.087, -4.428], [-6.262, -6.262, -4.428], [-10.436, -6.262, -4.428], [-10.436, -8.349, -2.952], [-6.262, -8.349, -2.952], [-6.262, -4.174, -2.952], [-2.087, -4.174, -2.952], [-4.174, -4.174, -1.476], [-8.349, -4.174, -1.476], [0.0, 0.0, -1.476], [-4.174, 0.0, -1.476], [-4.174, -2.087, 0.0], [-8.349, -2.087, 0.0], [-4.174, -6.262, 0.0], [-8.349, -6.262, 0.0], [-10.436, -6.262, 1.476], [-6.262, -6.262, 1.476], [-6.262, -2.087, 1.476], [-2.087, -2.087, 1.476], [-2.087, -4.174, 2.952], [-6.262, -4.174, 2.952], [-10.436, -8.349, 2.952], [-6.262, -8.349, 2.952], [-4.174, 0.0, 4.428], [0.0, 0.0, 4.428], [-4.174, -4.174, 4.428], [-8.349, -4.174, 4.428], [-8.293, -6.264, 5.878], [-4.202, -6.264, 5.917], [-4.135, -2.093, 5.906], [-8.349, -2.069, 5.935], [-2.082, -1.996, 7.45], [-6.226, -2.24, 7.359], [-10.404, -6.25, 7.286], [-6.27, -6.235, 7.451], [-5.864, -0.057, 8.696], [-2.122, -4.161, 8.753], [-6.471, -4.208, 8.995], [-6.251, -8.242, 9.076], [-8.014, -0.167, 9.862], [-4.219, -4.302, 10.204], [-8.646, -4.522, 10.568], [-8.584, -7.7, 10.765], [-3.342, -6.551, 11.662], [-8.895, -1.778, 11.915], [-3.116, -2.146, 12.056], [-5.712, -7.61, 12.03], [-5.584, -2.609, 12.607], [-6.922, -5.563, 12.752], [-6.762, -0.484, 12.976], [-4.498, -4.814, 13.167], [-9.569, -5.944, 13.149], [-8.053, -8.35, 13.69], [-7.766, -3.448, 13.815], [-2.248, -3.641, 14.171], [-1.427, -0.999, 14.316], [-4.002, -7.201, 14.616], [-4.567, -2.294, 15.074], [-6.585, -6.457, 15.154], [-9.757, -7.642, 15.636], [-7.253, -1.501, 15.645], [-8.808, -5.106, 15.975], [-3.334, -5.193, 16.147], [-1.363, -2.604, 16.535], [-3.078, -0.474, 16.557], [-4.608, -8.061, 17.251], [-6.558, -3.971, 17.149], [-3.911, -3.193, 17.782], [-5.598, -1.015, 17.852], [-7.827, -6.837, 18.209], [-10.694, -6.841, 18.237], [-9.749, -4.335, 18.608], [-8.069, -2.164, 18.726], [-2.37, -1.391, 19.344], [-4.603, -5.626, 19.256], [-7.244, -4.864, 19.865], [-5.542, -2.712, 19.983], [-4.581, -0.197, 20.376], [-7.482, -0.159, 20.325], [-9.715, -6.044, 20.798], [-3.06, -3.852, 20.84]]}}], "notes_on_the_results": {"notes": ["in cells 1 and 2 the two interfaces together are rich in the semiconductor's anions, as the search could choose among a face's endings and add atoms; a real contact with fewer to draw on could have another barrier", "at electron barriers under 0.09 eV the Fermi level is inside r²SCAN's own conduction band, whose electrons may hold the barrier up", "in all of its cells the two crystals have mixed, so the interface isn't abrupt: the barrier there is that of the mixed layer found, and not of the contact's own crystal and face, and the interface energy includes the heat of that reaction, as far as this thin cell and short search let it go", "the search could add or remove atoms at the chemical potentials given, as if from a reservoir, and the interface energy includes what that gained; had the two crystals been their only source, with pure elements left over, the same cells would give 0.51 J/m², or less if those elements reacted in turn"]}, "run_times": ["structure search with the learned potential PET-MAD, 2 runs (113 to 145 atoms): 641 s each on 16 vCPUs (Intel Xeon).", "r²SCAN relaxation in our DFT code, 2 runs (113 to 145 atoms): 207 to 437 s each on 16 vCPUs (AMD EPYC).", "r²SCAN single point in our DFT code (145 atoms): 4,006 s on 16 vCPUs (AMD EPYC).", "r²SCAN single point in our DFT code (113 atoms): 156 s on 16 vCPUs (AMD EPYC)."]}